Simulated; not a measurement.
{"material": "LaSn₃ on SiGe(110)", "family": "metallic compounds on silicon and germanium", "design": {"semiconductor": "SiGe", "face": "(110)", "contact": "LaSn3"}, "name": "LaSn₃ on SiGe(110)", "semiconductor": "SiGe", "semiconductor_face": "(110)", "contact": "LaSn3", "contact_structure": "relaxed from COD 5910073", "contact_space_group": "Pm-3m", "spin": "none, so any magnetic order is left out", "terminating_element": null, "segregated_element": null, "method": "Periodic cells of alternating semiconductor and contact, each with two interfaces and its own orientation of the contact, which takes the strain. The learned potential PET-MAD chose each cell's endings and arrangement. Our DFT code then relaxed all but the semiconductor's middle in r²SCAN (PAW, 480 eV). A barrier joins r²SCAN's Fermi level to the bulk's HSE06 band edges through the electrostatic potential in that middle, with spin–orbit coupling in the valence edge. It and the interface energy are means of the cell's two interfaces. The interface energy is against the bulk semiconductor and the strained contact, whose strain energy is the learned potential's, at the chemical potentials given, and against the pure element for any added atoms. A relaxation has settled once its forces are under 0.12 eV/Å and the next step promises under 0.03 eV, or once they are under 0.35 eV/Å and two steps have gained under 0.03 eV.", "check_against_measurements": {"summary": "This method failed its comparison with measurements on such contacts. Against published barriers of 12 compound contacts on Si and Ge, half of them sputtered nitrides and most with one reading, it was 0.30 eV off (root mean square). The difference between two contacts was 0.36 eV off, which is worse than the 0.26 eV of predicting none, and had the right sign in only 7 of 18 pairs that differ by 0.2 eV or more. Three of the nitrides, including the worst miss, had an amorphous layer at the interface, which the calculation lacks, but it fails without them too. SiGe and interface energies are unchecked. So these values are this method's, and aren't known to be a real contact's.", "properties": {}}, "notes": ["with one cell, the barrier is that of the arrangement found, and another search could give a different one", "every interface is clean and at 0 K; the search lets the outer 3 to 4 Å of each crystal mix, which for a reactive metal can take up most or all of the contact, as that may be only 11 Å thick", "the search is short and can miss the lowest arrangement, and the barriers have no image lowering or band bending", "the k-mesh is shifted to leave out the zone's centre, so states at a band's very edge aren't sampled; a negative barrier means that the Fermi level lies in the band, and its size is rough", "VASP supplied the band edges' small steps from the k-mesh to the true extrema, and the spin–orbit shift", "SiGe is an ordered crystal, which stands for the alloy with equal parts"], "electron_barrier_eV": 0.58, "hole_barrier_eV": 0.46, "hse06_band_gap_eV": 1.03, "interface_energy_J_per_m2": 0.52, "values_are": "means over the cells", "cells_without_a_result": 0, "barrier_standard_error_eV": 0.14, "barrier_standard_error_is": "from the 0.14 eV by which such a contact's cells usually scatter", "chemical_potentials_against_the_elements_eV": {"Si": 0.01, "Ge": 0.01, "La": -1.33, "Sn": -0.43}, "cells": [{"contact_face": "(110)", "contact_strains_percent": [0.1, 0.1], "area_angstrom2": 65.2, "formula": "Ge39La12Si36Sn25", "electron_barrier_eV": 0.58, "hole_barrier_eV": 0.46, "interface_energy_J_per_m2": 0.52, "k_mesh": [4, 4, 1], "largest_force_eV_per_angstrom": 0.048, "relaxation_settled": true, "thickest_mixed_layer_angstrom": 0.6, "contact_atoms": 37, "contact_atoms_over_3.6_angstrom_from_the_semiconductors": 25, "structure_from_the_learned_potential": {"lattice_angstrom": [[3.921, 5.545, 0.0], [-7.841, 5.545, 0.0], [0.646, -1.995, 41.045]], "species": ["Sn", "Sn", "Sn", "Sn", "La", "La", "Sn", "Ge", "Si", "Ge", "Ge", "Ge", "Si", "Si", "Ge", "Ge", "Si", "Si", "Si", "Ge", "Ge", "Si", "Ge", "Si", "Si", "Si", "Ge", "Ge", "Ge", "Si", "Si", "Si", "Ge", "Ge", "Ge", "Si", "Si", "Si", "Ge", "Ge", "Ge", "Si", "Si", "Si", "Ge", "Ge", "Ge", "Si", "Si", "Si", "Ge", "Ge", "Ge", "Si", "Si", "Si", "Ge", "Ge", "Ge", "Si", "Si", "Si", "Ge", "Ge", "Ge", "Si", "Ge", "Ge", "Si", "Si", "Ge", "Si", "Ge", "Si", "Ge", "Ge", "Si", "Ge", "Si", "Ge", "La", "Si", "Ge", "La", "Sn", "La", "Sn", "La", "Sn", "Sn", "Sn", "Sn", "Sn", "Sn", "La", "La", "Sn", "Sn", "Sn", "Sn", "Sn", "Sn", "La", "La", "Sn", "Sn", "Sn", "Sn", "Sn", "Sn", "La", "La"], "cartesian_positions_angstrom": [[-2.025, 9.791, -14.9], [0.084, 4.56, -14.8], [-1.874, 1.877, -14.452], [-4.173, 6.44, -13.785], [-1.008, 7.198, -13.044], [3.0, 4.522, -13.068], [1.122, 1.716, -12.393], [-0.118, 4.216, -11.954], [-2.124, 2.858, -11.895], [-4.034, 4.498, -11.771], [-2.518, 9.122, -11.313], [2.036, 6.86, -9.965], [-0.02, 5.588, -9.925], [-3.731, 10.883, -9.867], [-5.87, 6.947, -9.806], [-1.978, 7.088, -9.775], [-3.886, 5.652, -9.711], [-1.934, 2.712, -7.938], [1.924, 2.806, -7.881], [-0.035, 4.194, -7.914], [-3.876, 4.151, -7.837], [-1.938, 8.349, -7.766], [-3.929, 9.685, -7.8], [-3.909, 5.547, -5.882], [-7.847, 5.554, -5.876], [0.002, 5.534, -5.904], [-1.945, 6.92, -5.853], [-5.886, 6.942, -5.907], [1.961, 6.938, -5.907], [-1.96, 8.317, -3.921], [-5.881, 8.317, -3.921], [-1.96, 2.772, -3.921], [-3.921, 4.158, -3.921], [-3.921, 9.703, -3.921], [0.0, 4.158, -3.921], [-3.921, 5.545, -1.96], [0.0, 0.0, -1.96], [0.0, 5.545, -1.96], [-1.96, 6.931, -1.96], [-5.881, 6.931, -1.96], [1.96, 6.931, -1.96], [-1.96, 8.317, 0.0], [-5.881, 8.317, 0.0], [-1.96, 2.772, 0.0], [-3.921, 4.158, 0.0], [-3.921, 9.703, 0.0], [0.0, 4.158, 0.0], [-3.921, 5.545, 1.96], [-7.841, 5.545, 1.96], [0.0, 5.545, 1.96], [-1.96, 6.931, 1.96], [-5.881, 6.931, 1.96], [1.96, 6.931, 1.96], [-1.96, 8.317, 3.921], [1.96, 2.772, 3.921], [-1.96, 2.772, 3.921], [-3.921, 4.158, 3.921], [-3.921, 9.703, 3.921], [0.0, 4.158, 3.921], [-3.923, 5.513, 5.94], [-7.859, 5.569, 5.861], [-0.0, 5.542, 5.885], [-1.968, 6.91, 5.856], [-5.877, 6.927, 5.892], [1.947, 6.951, 5.901], [-1.978, 8.306, 7.788], [-0.011, 4.158, 7.849], [-3.929, 9.694, 7.779], [-5.89, 8.311, 7.863], [-1.941, 2.741, 7.916], [-3.921, 4.123, 7.954], [-0.025, 5.624, 9.765], [-2.119, 7.013, 9.775], [-3.906, 10.989, 9.799], [-5.9, 6.936, 9.835], [-1.946, 1.432, 9.933], [-3.964, 5.502, 10.004], [-3.347, 9.252, 11.453], [-5.62, 8.397, 11.792], [0.579, 4.686, 11.914], [-0.391, 8.053, 12.009], [-1.639, 3.839, 12.537], [-3.268, 5.594, 12.497], [-0.19, 1.217, 12.628], [-5.513, 5.059, 14.177], [-4.07, 8.101, 14.456], [-2.232, 2.636, 14.832], [-0.158, 5.334, 14.932], [2.953, 5.478, 16.023], [-1.142, 8.256, 16.066], [0.817, 2.462, 16.174], [-3.172, 5.425, 16.351], [-4.174, 8.126, 17.853], [-0.107, 5.24, 18.124], [-6.106, 5.298, 18.048], [-2.195, 2.554, 18.08], [-3.135, 5.323, 19.668], [0.762, 2.537, 19.649], [-1.217, 8.003, 19.609], [2.706, 5.326, 19.696], [-6.044, 5.253, 21.413], [-2.214, 2.506, 21.366], [-4.142, 8.075, 21.262], [-0.255, 5.269, 21.424], [-1.235, 8.072, 23.011], [2.723, 5.267, 23.014], [-3.202, 5.358, 23.116], [0.762, 2.425, 22.946], [-4.177, 7.953, 24.639], [-0.179, 5.284, 24.706], [-6.185, 5.232, 24.801], [-2.193, 2.548, 24.635]]}, "structure_relaxed_in_r2scan": {"lattice_angstrom": [[3.921, 5.545, 0.0], [-7.841, 5.545, 0.0], [0.67, -2.064, 41.15]], "species": ["Sn", "Sn", "Sn", "Sn", "La", "La", "Sn", "Ge", "Si", "Ge", "Ge", "Ge", "Si", "Si", "Ge", "Ge", "Si", "Si", "Si", "Ge", "Ge", "Si", "Ge", "Si", "Si", "Si", "Ge", "Ge", "Ge", "Si", "Si", "Si", "Ge", "Ge", "Ge", "Si", "Si", "Si", "Ge", "Ge", "Ge", "Si", "Si", "Si", "Ge", "Ge", "Ge", "Si", "Si", "Si", "Ge", "Ge", "Ge", "Si", "Si", "Si", "Ge", "Ge", "Ge", "Si", "Si", "Si", "Ge", "Ge", "Ge", "Si", "Ge", "Ge", "Si", "Si", "Ge", "Si", "Ge", "Si", "Ge", "Ge", "Si", "Ge", "Si", "Ge", "La", "Si", "Ge", "La", "Sn", "La", "Sn", "La", "Sn", "Sn", "Sn", "Sn", "Sn", "Sn", "La", "La", "Sn", "Sn", "Sn", "Sn", "Sn", "Sn", "La", "La", "Sn", "Sn", "Sn", "Sn", "Sn", "Sn", "La", "La"], "cartesian_positions_angstrom": [[-2.208, 9.768, -14.916], [0.059, 4.678, -14.799], [-1.967, 1.855, -14.57], [-4.311, 6.396, -13.836], [-1.109, 7.229, -12.991], [2.871, 4.598, -12.916], [1.033, 1.686, -12.412], [-0.205, 4.202, -11.943], [-2.17, 2.784, -11.923], [-4.107, 4.457, -11.77], [-2.616, 9.133, -11.268], [2.019, 6.836, -9.953], [-0.045, 5.556, -9.888], [-3.703, 10.942, -9.79], [-5.85, 7.013, -9.824], [-1.993, 7.087, -9.767], [-3.906, 5.646, -9.73], [-1.94, 2.705, -7.917], [1.941, 2.813, -7.854], [-0.034, 4.178, -7.881], [-3.883, 4.15, -7.853], [-1.947, 8.347, -7.758], [-3.928, 9.698, -7.764], [-3.904, 5.541, -5.887], [-7.84, 5.561, -5.852], [-0.001, 5.534, -5.889], [-1.945, 6.923, -5.85], [-5.878, 6.943, -5.9], [1.961, 6.932, -5.897], [-1.96, 8.317, -3.921], [-5.881, 8.317, -3.921], [-1.96, 2.772, -3.921], [-3.921, 4.158, -3.921], [-3.921, 9.703, -3.921], [0.0, 4.158, -3.921], [-3.921, 5.545, -1.96], [0.0, 0.0, -1.96], [0.0, 5.545, -1.96], [-1.96, 6.931, -1.96], [-5.881, 6.931, -1.96], [1.96, 6.931, -1.96], [-1.96, 8.317, 0.0], [-5.881, 8.317, 0.0], [-1.96, 2.772, 0.0], [-3.921, 4.158, 0.0], [-3.921, 9.703, 0.0], [0.0, 4.158, 0.0], [-3.921, 5.545, 1.96], [-7.841, 5.545, 1.96], [0.0, 5.545, 1.96], [-1.96, 6.931, 1.96], [-5.881, 6.931, 1.96], [1.96, 6.931, 1.96], [-1.96, 8.317, 3.921], [1.96, 2.772, 3.921], [-1.96, 2.772, 3.921], [-3.921, 4.158, 3.921], [-3.921, 9.703, 3.921], [0.0, 4.158, 3.921], [-3.91, 5.52, 5.928], [-7.841, 5.568, 5.861], [0.012, 5.541, 5.872], [-1.953, 6.91, 5.844], [-5.862, 6.928, 5.884], [1.957, 6.944, 5.882], [-1.944, 8.31, 7.764], [0.002, 4.137, 7.808], [-3.895, 9.695, 7.784], [-5.864, 8.317, 7.846], [-1.925, 2.73, 7.876], [-3.895, 4.129, 7.934], [0.002, 5.589, 9.707], [-2.056, 6.954, 9.69], [-3.867, 11.009, 9.793], [-5.857, 6.973, 9.832], [-1.936, 1.422, 9.882], [-3.936, 5.527, 9.975], [-3.306, 9.237, 11.444], [-5.63, 8.45, 11.787], [0.562, 4.72, 11.879], [-0.332, 8.053, 11.931], [-1.639, 3.864, 12.551], [-3.328, 5.578, 12.48], [-0.228, 1.223, 12.574], [-5.593, 5.018, 14.111], [-4.162, 8.049, 14.481], [-2.246, 2.622, 14.823], [-0.199, 5.356, 14.843], [2.884, 5.52, 16.016], [-1.177, 8.271, 16.106], [0.755, 2.562, 16.258], [-3.191, 5.382, 16.361], [-4.153, 8.106, 17.936], [-0.219, 5.296, 18.104], [-6.148, 5.346, 18.015], [-2.221, 2.556, 18.121], [-3.222, 5.315, 19.719], [0.736, 2.577, 19.644], [-1.302, 8.043, 19.627], [2.693, 5.322, 19.696], [-6.178, 5.289, 21.413], [-2.266, 2.539, 21.43], [-4.236, 8.062, 21.329], [-0.264, 5.282, 21.391], [-1.318, 8.04, 23.106], [2.692, 5.279, 23.05], [-3.219, 5.338, 23.129], [0.704, 2.495, 23.063], [-4.21, 8.033, 24.76], [-0.264, 5.278, 24.744], [-6.181, 5.296, 24.825], [-2.235, 2.499, 24.733]]}}], "notes_on_the_results": {"notes": ["the chemical potentials given are in the middle of the range that the two crystals allow; the search could add or remove atoms at those, as if from a reservoir, and the interface energy includes what that gained; had the two crystals been their only source, with pure elements left over, the same cells would give about 1.1 J/m², or less if those elements reacted in turn"]}, "run_times": ["structure search with the learned potential PET-MAD (112 atoms): 491 s on 16 vCPUs (Intel Xeon).", "r²SCAN relaxation in our DFT code (112 atoms): 148 s on 16 vCPUs (Intel Xeon).", "r²SCAN single point in our DFT code (112 atoms): 573 s on 16 vCPUs (Intel Xeon)."]}